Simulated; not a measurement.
{"formula": "La4CuAl3O12", "space_group": "Im-3m", "property": "band gap", "method": {"name": "HSE06, without phonons or spin–orbit coupling", "program": "dft", "known_error": "In our tests on nine magnetic oxides of copper, HSE06's gap was always wider than the measured one, by 1.4 eV on average."}, "notes": ["Excitations within a partly filled d shell can absorb light far below this gap.", "The remaining notes are on the crystal's structure and ground state.", "r²SCAN can choose the wrong magnetic order, or give one to a crystal that really has none."], "values": {"band_gap_eV": 2.74, "gap_type": null, "least_direct_gap_eV": null}, "structure": {"cell": {"a": 7.61}, "sites": [["La", "8c", 0.25, 0.25, 0.25], ["Cu", "2a", 0, 0, 0], ["Al", "6b", 0, 0.5, 0.5], ["O", "12d", 0.25, 0, 0.5], ["O", "12e", 0.255, 0, 0]], "relaxed_in": "r²SCAN", "starting_structure": "a calculated one from the Alexandria database"}, "ground_state": {"method": "r²SCAN", "program": "dft", "energy_above_hull_meV_per_atom": 37, "band_gap_eV": 1.45, "magnetic_order": "antiferromagnetic"}, "notes_on_the_results": {"notes": ["Whether the gap is direct is left open, since the calculated cell, of 40 atoms, is nearly 8 copies of a smaller one, whose bands it folds together."]}, "run_times": {"this_property": ["HSE06 single point with band energies (40 atoms, 18 k-points, bands at 5 k-points, spin-polarised): 61 s on 16 vCPUs (AMD EPYC)."]}}